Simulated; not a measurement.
{"formula": "HgBHS", "space_group": "R3m", "property": "Bader charges", "method": {"name": "r²SCAN+rVV10, with Bader's analysis of the density", "program": "our DFT code", "known_error": "In our tests on over 100 crystals, our DFT code's and VASP's mean charges of an element differed by 0.01 e in the median, and by about 0.3 e at most, in perchlorates, where our DFT code's match a calculation with all the electrons."}, "notes": ["A Bader charge is not an oxidation state: in a salt it's usually smaller, and in an alloy it also counts how the atoms share the space.", "Our own script averages the atoms' charges, and gives any maximum of the density on a bond between two like atoms of a non-metal or metalloid to those atoms.", "The values leave out spin–orbit coupling."], "caution": "The crystal's structure or ground state is in some doubt; see the notes after the results.", "values": {"mean_charges_e": {"Hg": 0.01, "B": 1.73, "H": -0.6, "S": -1.14}, "mean_basin_volumes_Å3": {"Hg": 28.2, "B": 3.6, "H": 9.5, "S": 22.1}}, "structure": {"cell": {"a": 3.079, "c": 23.157}, "sites": [["Hg", "3a", 0, 0, 0], ["B", "3a", 0, 0, 0.4923], ["H", "3a", 0, 0, 0.4406], ["S", "3a", 0, 0, 0.1932]], "relaxed_in": "r²SCAN+rVV10", "starting_structure": "a calculated one from the Open Quantum Materials Database"}, "ground_state": {"method": "r²SCAN+rVV10", "program": "our DFT code", "energy_above_hull_meV_per_atom": 74, "magnetic_order": "none"}, "notes_on_the_results": {"notes": ["The remaining notes are on the crystal's structure and ground state.", "In r²SCAN+rVV10, a gap as narrow as this crystal's is often half the real one, or less.", "Spin–orbit coupling takes the ground state's density of states at the Fermi level from 0.00 to 0.02 per eV per atom."]}, "run_times": {"this_property": ["Our DFT code, r²SCAN+rVV10 single point with Bader charges (4 atoms, 722 k-points): 20 s on 4 vCPUs (Intel Xeon)."]}}